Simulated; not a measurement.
{"formula": "DyAu3Al7", "space_group": "R-3c", "property": "surface energy and work function", "of": {"face": "(0 1 -1 2)", "terminations": ["half a plane of Al, with Au at 0.52 Å, Al at 1.07 Å and Dy at 1.53 Å beneath it as cut", "half a plane of Al, with Al at 1.25 Å and AuAl at 1.37 Å beneath it as cut"]}, "method": {"name": "r²SCAN on a slab", "program": "our DFT code", "known_error": "In our r²SCAN tests, work functions were 0.2 eV too low on average and up to 0.7 (37 faces of 16 crystals), and five elements' mean surface energies within 21% of measurement; compounds' are untested."}, "notes": ["The surface stress is rough: in our test on one face of a metal, it went from 0.8 to 1.9 N/m with the mesh and the thickness.", "The cut leaves half of one plane on each side, and a face that ends in a whole plane can have very different values.", "The cut breaks 13.3 Al–Al (2.79 to 2.88 Å), 13.3 Au–Al (2.57 to 2.65 Å), 8.9 Dy–Al (3.29 to 3.36 Å) and 3.0 Dy–Au (3.23 Å) bonds per nm², for the two new faces together.", "The slab's two sides differ, so its energy and stress are their means, and any pair of numbers is in the order of the terminations.", "The slab is bare and stoichiometric. A learned potential (PET-OMat) chose its cut and starting positions, from which r²SCAN relaxed it, with its middle held. A reconstruction may have been missed, and no other thickness was tried.", "The values leave out spin–orbit coupling.", "The remaining notes are on the crystal's structure and ground state.", "Dy is calculated as trivalent, with its 4f electrons held in the core, so their moment and levels are left out. Its PAW file is pslibrary's, regenerated with an added f projector that was set by agreement with VASP.", "The ground state's values with spin–orbit coupling are our DFT code's without it, plus the changes that VASP finds in r²SCAN, since our DFT code can't add it with our PAW files that hold 4f electrons in the core."], "caution": "Some of these results are doubtful; see the notes after them.", "values": {"mean_surface_energy_J_per_m2": 1.46, "work_function_eV": [4.39, 4.35], "mean_tensile_surface_stress_averaged_over_directions_N_per_m": 1.0, "outer_atoms_move_out_from_slab_middle_A": [{"Al": {"least": 0.01, "greatest": 0.14}}, {"Al": {"least": -0.38, "greatest": -0.22}}]}, "structure": {"cell": {"a": 8.048, "c": 20.946}, "sites": [["Dy", "6b", 0, 0, 0], ["Au", "18e", 0.3251, 0, 0.25], ["Al", "6a", 0, 0, 0.25], ["Al", "36f", 0.01, 0.205, 0.1371]], "relaxed_in": "r²SCAN", "starting_structure": "a measured one from the Crystallography Open Database", "slab": {"atoms": 88, "thickness_A": 11.6, "surface_cell": {"a": 8.05, "b": 16.77, "gamma": 90.0}}}, "ground_state": {"method": "r²SCAN", "program": "our DFT code", "energy_above_hull_meV_per_atom": 0, "magnetic_order_without_4f_moments": "none"}, "notes_on_the_results": {"notes": ["Relaxing forms new Al–Al bonds of 2.63 Å in place of severed ones.", "It moves Al atoms by up to 1.7 Å, so the values are of a face that has rearranged, and may no longer end as it was cut.", "Another cut of this face gives 1.39 J/m², as the mean of its two sides."]}, "run_times": {"this_property": ["The learned potential PET-OMat, first guess at the structure, which DFT may not use (22 atoms): 11 s on 4 vCPUs (AMD EPYC).", "The learned potential PET-OMat, screening and relaxations of candidate slabs, 4 runs (at most 112 atoms): from 1.7 min (1 face) to 4.5 min (14 faces) on 16 vCPUs, summing to 10 min.", "Our DFT code, r²SCAN relaxation in a fixed cell, 6 runs (cell with vacuum): from 64 s (44 atoms, 25 k-points, 9 steps) to 8.2 min (88 atoms, 15 k-points, 8 steps) on 16 vCPUs, summing to 17 min.", "Our DFT code, r²SCAN single point, 11 runs: from 30 s (44 atoms, 49 k-points, cell with vacuum) to 4.9 min (88 atoms, 28 k-points, cell with vacuum) on 16 vCPUs, summing to 23 min.", "Together these used 13 vCPU-hours.", "These runs were for 6 cuts of its faces together."]}}